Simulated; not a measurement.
{"film": "amorphous Ga–Zn oxide (Ga:Zn = 5:1)", "defect": "one added H", "method": "Plane-wave PAW DFT in VASP 6.6.1, with the potentials In_d, Ga_d_GW, Zn, O and H, at 450 eV, in a periodic amorphous cell of about 72 metal atoms, made self-consistent at the one k-point (¼, ¼, ¼). Each run begins with a rough one in PBEsol, which in a charged cell gives a BRMIX warning, as it starts from neutral atoms. Every run is a single point at a structure that r²SCAN relaxed in our DFT code, in a cell that a learned potential had quenched. A defect's structure is a minimum from a search about one site. It needn't be the lowest there, nor its charge the stable one. The cell has one defect for about 100 O, and a uniform background cancels any charge. Its O are matched to the perfect film's by the least movement, which also names any vacant site, and a distance from the defect is from the nearest of that site and its H. r²SCAN and LAK are meta-GGAs, and HSE06 is a screened hybrid. A quadrupole coupling, as NMR sees it, is C_Q = eQV_zz/h, where V_zz is the largest principal value in size of the electric field gradient at the nucleus, with the atoms at rest and no spin. η is that tensor's asymmetry, from 0 to 1, and near 1 the sign of C_Q means little. Q is 2.85783 for ²H, −25.58 for ¹⁷O, 772 for ¹¹⁵In, 107 for ⁷¹Ga and 122 for ⁶⁷Zn, in mb (Pyykkö, Mol. Phys. 116, 1328, 2018), the last good to 8%. The cores are frozen, so their polarisation is left out. The atoms described are any H, any hydroxyl's O, the nearest metal to any H on metal and, where electrons are trapped, the nearby metal or pair of metals whose spheres gain most s electrons in r²SCAN. Beside an H, those must also match the metals that hold the electrons in our DFT code. If that leaves no O or no metal, the most changed one is added, which is that within 4 Å whose 1s level the defect moves most, up or down. In, Ga and Zn count as bonded to O within 2.65, 2.35 and 2.5 Å, and to H within 2.45, 2.2 and 2.25, and H to O within 1.3.", "film's_making": "The film is modelled by 8 cubic, periodic and stoichiometric cells of 174 atoms, with no surface and no hydrogen of their own. A learned potential cooled each from a melt, at 10 K/ps from 1,900 to 700 K, at no pressure. r²SCAN relaxed the cells to zero pressure, though a cube keeps a shear stress of about 1 GPa, and aged them: it put a vacancy (neutral, and +2) or a proton at each O, or a hydride beside each metal atom, relaxed, undid that and relaxed again, and kept any form that was over 0.04 eV lower with no O–O or metal–metal bond. A wider search can still find lower ones. A sputtered or ALD film isn't made so, and its structure may differ.", "known_errors": "Against PySCF's r²SCAN with all electrons in 11 small molecules, the gradients at In, Ga and Zn were on average 10 to 12% too small with the usual potentials, and 2 to 4% with semicore ones, which free the next s and p shells. With either they were about 4% too small at O, and 3% too large at H. In four cells of amorphous InGaZnO₄, semicore potentials raised In's by 10%, Ga's by 9% and Zn's by 4%. No value here is corrected for that. In five defects' cells with the usual potentials, a cutoff of 600 eV or four k-points moved an element's in r²SCAN by under 1% on average. No larger cell was tried, and no second code has repeated a film.", "lab_check": "Against seven measured couplings of Zn, Ga and O in crystalline oxides and hydroxides, r²SCAN's median miss was 20%, which misses our bar of 15%, LAK's 20% and HSE06's 18%. r²SCAN's were 20 to 26% too small at three Ga, 43% at the one Zn, and up to 17% too large at three O. With semicore potentials, which we tried afterwards, its median miss was 18%. We found none at In or H, or in a film.", "series": "Quadrupole couplings: added H atoms in amorphous Ga–Zn oxide (Ga:Zn = 5:1)", "cell": {"name": "cell 4, site 169", "atoms_with_no_defect": "Ga60 Zn12 O102", "side_Å": 12.78, "film's_density_g/cm³": 5.2}, "charge": "+1", "hydrogen_is": "a hydroxyl", "atoms_within_4_Å_of_the_defect_or_described_below,_by_their_numbers_in_this_cell,_xyz_in_Å": "H 174: 0.00 0.00 0.00; O 127: 0.83 -0.50 -0.08; O 168: -1.48 1.29 1.00; Ga 14: 2.23 0.67 0.30; O 96: 0.48 1.84 -1.91; Ga 46: 1.15 -2.32 1.11; O 116: 1.53 2.37 0.63; Ga 47: -0.15 2.56 1.38; Zn 67: 0.30 -0.08 -2.91; Ga 53: -2.03 -2.21 0.78; O 169: -0.41 -3.09 0.41; Ga 16: -1.63 0.46 2.69; O 115: 0.72 -1.58 2.71; O 114: -1.66 0.25 -2.76; O 129: -3.00 -1.32 -0.45; O 150: -0.02 1.17 3.16; O 124: 2.90 -0.13 1.82; Ga 1: -3.18 0.35 -1.22; O 78: -1.93 -1.40 2.46; Ga 10: -1.20 2.17 -2.55; O 103: 1.09 -1.81 -2.88; O 120: 2.43 -2.64 -0.11; O 136: -2.61 2.17 -1.35; O 153: 3.31 1.20 -1.22; Zn 65: 1.63 0.03 3.48; Ga 11: 2.49 -2.36 -1.85; Ga 48: -2.81 2.68 0.55; Ga 4: 1.74 3.20 -1.61", "about_this_form": ["A wider search in r²SCAN has since found a lower form at this site and charge.", "The perfect film here is a lower form of the cell, to which the search for this defect led."], "nuclei": [{"nucleus": "²H of atom 174", "is": "a hydroxyl's H", "neighbours_(and_how_many_O_each_metal_has)": "nearest O at 0.972 and 2.20 Å; its O has Ga at 1.87 Å (4 O), Ga at 2.19 Å (5 O)", "C_Q_MHz": {"r²SCAN": 0.28, "LAK": 0.28, "HSE06": 0.281}, "η": {"r²SCAN": 0.06, "LAK": 0.06, "HSE06": 0.06}}, {"nucleus": "¹⁷O of atom 127", "is": "a hydroxyl's O", "neighbours_(and_how_many_O_each_metal_has)": "Ga at 1.87 Å (4 O), Ga at 2.19 Å (5 O); H at 0.972 Å", "from_the_defect_Å": 0.97, "in_the_perfect_film": "Ga at 1.82 Å (4 O), Ga at 1.87 Å (4 O), Zn at 2.26 Å (5 O)", "moved_from_there_Å": 0.38, "in_the_perfect_film_in_r²SCAN": {"C_Q_MHz": 4.52, "η": 0.57}, "C_Q_MHz": {"r²SCAN": -6.61, "LAK": -6.79, "HSE06": -6.66}, "η": {"r²SCAN": 0.78, "LAK": 0.71, "HSE06": 0.8}}, {"nucleus": "⁷¹Ga of atom 14", "is": "the most changed metal within 4 Å", "neighbours": "O at 1.84, 1.86, 1.87 and 1.94 Å; nearest metal Ga at 2.97 Å", "from_the_defect_Å": 2.35, "in_the_perfect_film": "O at 1.82, 1.85, 1.86 and 1.94 Å; nearest metal Ga at 2.99 Å", "moved_from_there_Å": 0.19, "in_the_perfect_film_in_r²SCAN": {"C_Q_MHz": 16.8, "η": 0.82}, "C_Q_MHz": {"r²SCAN": -14.0, "LAK": -14.1, "HSE06": -14.7}, "η": {"r²SCAN": 0.87, "LAK": 0.83, "HSE06": 0.87}}], "other_atoms_within_4_Å": {"columns": "the atom (and its neighbours), its distance from the defect in Å, C_Q in MHz in the perfect film in r²SCAN, the same here in r²SCAN, LAK and HSE06, and η here in r²SCAN", "rows": ["O 168 (Ga3) 2.20 3.12 -2.20 -2.10 -2.26 0.83", "O 96 (Ga2Zn) 2.70 5.75 5.63 5.37 5.80 0.53", "Ga 46 (5 O, was 4 O) 2.81 -14.3 -34.2 -34.5 -35.3 0.79", "O 116 (Ga2Zn) 2.89 -3.04 -3.01 -2.87 -3.16 0.45", "Ga 47 (5 O, was 4 O) 2.91 19.3 20.8 21.0 21.4 0.47", "Zn 67 (4 O, was 5 O) 2.92 -20.2 26.7 27.1 26.8 0.54", "Ga 53 (4 O) 3.10 -18.5 15.9 15.9 -16.4 0.99", "O 169 (Ga3) 3.14 5.03 5.24 4.94 5.35 0.26", "Ga 16 (4 O) 3.18 -19.4 -20.2 -20.2 -21.2 0.37", "O 115 (Ga2Zn) 3.22 -4.39 6.00 5.71 6.13 0.35", "O 114 (Ga3Zn) 3.23 -2.42 -2.38 -2.24 -2.45 0.45", "O 129 (Ga2Zn) 3.31 5.91 6.06 5.66 6.25 0.91", "O 150 (Ga3Zn, was Ga2Zn) 3.37 4.28 -3.06 -2.89 -3.19 0.56", "O 124 (Ga2Zn) 3.43 5.00 4.92 4.69 5.04 0.39", "Ga 1 (5 O) 3.43 18.4 23.6 24.0 24.6 0.89", "O 78 (Ga4) 3.43 3.30 3.74 3.61 3.82 0.74", "Ga 10 (5 O) 3.56 24.9 24.8 25.2 25.5 0.16", "O 103 (Ga2Zn) 3.58 5.07 5.38 4.96 5.59 0.19", "O 120 (Ga3) 3.59 5.95 4.79 4.41 4.99 0.79", "O 136 (Ga4) 3.65 3.23 3.26 3.10 3.42 0.63", "O 153 (Ga3) 3.73 4.88 4.94 4.74 5.06 0.80", "Zn 65 (5 O, was 6 O) 3.84 -10.0 11.4 11.8 11.5 0.47", "Ga 11 (4 O) 3.90 -16.1 -19.5 -19.5 -20.3 0.57", "Ga 48 (6 O) 3.92 -6.1 4.9 5.0 5.1 0.53", "Ga 4 (4 O) 3.98 30.0 30.2 30.6 31.1 0.28"]}, "run_times": ["r²SCAN ground state, with core levels and field gradients, in VASP, 2 runs (174 to 175 atoms): 520 to 599 s each on 16 vCPUs (AMD EPYC, Intel Xeon).", "LAK ground state, with core levels and field gradients, in VASP (175 atoms): 628 s on 16 vCPUs (AMD EPYC).", "HSE06 ground state, with core levels and field gradients, in VASP (175 atoms): 3,087 s on 16 vCPUs (Intel Xeon)."]}